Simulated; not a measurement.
{"formula": "Ca11ZnSb9", "space_group": "Iba2", "property": "orbital make-up of the electronic states", "method": {"name": "r²SCAN+rVV10, with Löwdin's projections of the states", "program": "our DFT code", "known_error": "In our tests on 61 crystals, our DFT code and VASP agreed within 0.05 eV on a centre and 1 point on a share nine times in ten, but another choice of orbitals often changes a share by 10 to 60% of itself, and typically moves a centre by 0.1 eV, or by 0.3 for an early metal's d and 0.7 for a metal's p."}, "notes": ["Our DFT code projects the states on free atoms' orbitals, made orthogonal by Löwdin's method, and our own script averages over energy, so counts and shares are approximate.", "A shell's centre is the mean energy of the middle 80% of its filled states, over all its element's atoms, and its marks are the means around their 10% and 90% points. Its count includes its share of the bonds, so a formally empty shell has one too.", "In our tests against measurement (in arXiv:1505.05245 and arXiv:2007.11150), r²SCAN put the d states of Zn and Cd 1.6 to 3.2 eV too high.", "Energies are from the Fermi level, and states are counted down to −17 eV. A shell may have gaps between its marks, so its centre is a mean and needn't be a level. Weight in a distant band can pull a mark far out, and the centre too.", "Densities of states are of both spins, and are converged to about 5%, except beside narrow peaks and in dips. Those at the Fermi level are averaged over about 0.1 eV, so beside a steep edge they take in its tail.", "The rest of the states lies in shells that aren't named, such as most elements' outer s, or in no orbital, as between the atoms. Most metals' empty p shells aren't projected on, so their neighbours' counts and shares take in part of that weight.", "The empty d shell of Ca is projected on for the shares, and not for the counts.", "The d shell of Ca is wide enough to take in part of the neighbours' states, so its weight at the Fermi level can be too high.", "These states are calculated without spin–orbit coupling, which would split Sb 5p."], "structure": {"cell": {"a": 11.77, "b": 12.278, "c": 16.78}, "sites": [["Ca", "4a", 0, 0, 0], ["Ca", "8c", 0.0731, 0.2767, 0.0241], ["Ca", "8c", 0.0905, 0.2709, 0.3451], ["Ca", "8c", 0.1574, 0.1736, 0.6862], ["Ca", "8c", 0.1838, 0.4406, 0.8128], ["Ca", "8c", 0.1844, 0.4454, 0.5562], ["Zn", "4a", 0, 0, 0.2885], ["Sb", "4b", 0, 0.5, 0.4334], ["Sb", "8c", 0.0386, 0.3877, 0.1872], ["Sb", "8c", 0.1287, 0.1179, 0.1817], ["Sb", "8c", 0.1465, 0.1368, 0.8715], ["Sb", "8c", 0.1765, 0.177, 0.5046]], "relaxed_in": "r²SCAN+rVV10", "starting_structure": "a guess, made by putting other elements into another crystal's structure, and relaxing or resizing it with learned potentials"}, "values": {"filled_shells": {"Zn 3d": {"electrons_per_atom": 10.0, "centre_eV": -7.02, "lower_mark_eV": -7.2, "upper_mark_eV": -7.0}, "Sb 5s": {"electrons_per_atom": 1.8, "centre_eV": -8.6, "lower_mark_eV": -9.6, "upper_mark_eV": -6.3}, "Sb 5p": {"electrons_per_atom": 4.7, "centre_eV": -1.67, "lower_mark_eV": -3.3, "upper_mark_eV": -0.5}}, "states_at_the_fermi_level_per_eV_per_atom": 0.21, "mean_states_per_eV_per_atom_in_ranges_from_the_fermi_level": {"−1.5 to 0 eV": 0.76, "−0.3 to 0 eV": 0.27, "0 to 0.3 eV": 0.16, "0 to 1.5 eV": 0.035}, "shares_at_the_fermi_level_percent": {"Sb 5p": 71, "Ca 3d": 22, "Sb 5s": 2, "the rest": 4}, "states_at_the_fermi_level_per_eV_per_atom_of_its_element": {"Ca 3d": 0.086, "Zn 3d": 0.012, "Sb 5s": 0.011, "Sb 5p": 0.34}}, "ground_state": {"method": "r²SCAN+rVV10", "program": "our DFT code", "energy_above_hull_meV_per_atom": 0, "magnetic_order": "none"}, "notes_on_the_results": {"notes": ["Within 1.5 eV of the Fermi level the density of states, per eV and atom and averaged over about 0.1 eV, is highest (1.07) at −0.75 eV. It stays above half of that from −2.53 to −0.33 eV, which reaches beyond those 1.5 eV. Unaveraged, it is under 0.002, as in a gap or a very light band, from about +0.33 to +1.43 eV.", "The remaining notes are on the crystal's structure and ground state.", "The ground state's Fermi level lies about 0.3 eV below a gap of about 1.2 eV, with 2 holes between them for every 42 atoms."]}, "run_times": {"this_property": ["Our DFT code, r²SCAN+rVV10 single point with density of states, 2 runs (42 atoms, 4×4×4 k-mesh, 7×7×7 k-mesh for the density of states): 16 to 18 min each on 16 vCPUs (AMD EPYC).", "Of these, the runs added for the analysis of the shells (methods run: r²SCAN+rVV10) used 4.9 vCPU-hours.", "Of these, the runs added for the analysis of the Fermi level (methods run: r²SCAN+rVV10) used 4.2 vCPU-hours.", "A calculation may also rest on runs that weren't added for it."]}}